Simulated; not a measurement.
{"title": "As (adatom) + Ge (top layer) → As (top layer) + Ge (adatom), on Ge(001)-2×1, with its path", "sort": "an adatom's exchange into the top layer", "process": "epitaxy on Ge from the vapour, or its doping, pretreatment or contamination", "equation": "As (adatom) + Ge (top layer) → As (top layer) + Ge (adatom)", "surface": "Ge(001)-2×1: rows of dimers, eight to a cell. It is clean. Before the step it holds one adatom, in the lowest place that was found outside the top layer. The displaced atom ends wherever the lowest path that was found leaves it, which needn't be its own lowest place.", "series": [{"series": "an adatom's exchange into the top layer, as the crystal changes (dopant: As; face: (001)-2×1; cover: none)", "what_changes": "the crystal", "here": "Ge"}, {"series": "an adatom's exchange into the top layer, as the dopant changes (crystal: Ge; face: (001)-2×1; cover: none)", "what_changes": "the dopant", "here": "As"}], "method": {"slab": "The slab has 7 atomic layers, and was built at the bulk's r²SCAN+rVV10 lattice constants. Its lowest two layers are held, as is the underside's ending of H. The top's reconstruction and cover were chosen, and weren't tested against others. For this record DFT relaxed all but the 64 held atoms of the slab's 145 (Ge₁₁₂AsH₃₂), in a periodic cell of 16.00 by 16.00 Å at 90° (2.56 nm²) that is 25 Å high.", "dft": "Plane-wave PAW DFT in our DFT code, with a cutoff of 510 eV (around which the plane waves fade out), the single k-point (0.25, 0.25), Gaussian smearing of 0.02 eV and a dipole correction. Structures were converged on r²SCAN+rVV10's own forces, to 0.03 eV/Å unless a doubt says otherwise, by our optimiser, in which a learned potential only chooses the next point. Each energy is then a single point with a search for lower electronic states, magnetic ones included. The values in HSE06-D3(BJ), rev-vdW-DF2 and RPBE are such single points on r²SCAN+rVV10's structures, and not those methods' own minima or saddles. RPBE has no dispersion term, so can put a state that dispersion binds, as it does a large adsorbed molecule, far too high.", "search": "Paths were searched with the potential PET-MAD (PET-MAD-S 1.6, learned from r²SCAN without spin), with D3(BJ) added. It relaxed 32 chains of images to 8 given ends, and found 30 paths, repeats included. 6 of the lowest paths were then tried in DFT. The record gives one that runs downhill from the gas if there is one, and otherwise the lowest, preferring those without side reactions. Each saddle has a negative curvature in DFT, and was followed down on both sides. A lower path, or another reaction altogether, may exist. For the product, DFT also began from a like step's form, with this step's elements put in and relaxed on a learned potential.", "zero_point_terms": "They are harmonic, from the vibrations of 6 atoms at and around the reacting bonds, with all the others held. Each is for r²SCAN+rVV10's own states, and needn't suit a method whose value is between others. ", "warnings": "The optimiser's points go through the program's interface for dynamics, which can warn of a trajectory's energy whenever the search jumps to an unrelated structure. A real change of electronic state at a given structure shows against its single point, and is then listed as a doubt."}, "known_errors": ["This sort of step hasn't been checked against measurements. Where 17 of our saddles' energies from the gas were set against experiments, mostly for small molecules on silicon and metals, r²SCAN+rVV10 was off by 0.38 eV on average (70% of their mean size), and too low in 16. On the same structures the error was 0.30 eV (55%) in rev-vdW-DF2, 0.28 eV (51%) in RPBE.", "In 94 random steps of this kind, a second search with two to four times the tries found a path more than 0.1 eV lower, or one with no barrier, in 6, where barriers averaged 1.0 eV. Six slower ones hadn't ended, and neither search can find a mechanism that wasn't among its routes.", "On our structures, mostly of non-metals, VASP's single points repeated 133 of r²SCAN+rVV10's barriers to 0.008 eV on average (1% of their mean size), and 159 reaction energies to 0.012 eV (1%). A finer k-mesh moved such values by under 0.01 eV on average (under 1%), and by 0.17 eV at most.", "Energies are electronic ones, extrapolated to no smearing, with no zero-point, thermal or entropy terms and no spin–orbit coupling. They hold for this slab and coverage, and the slab's size wasn't varied for this case."], "reacting_bonds": {"site_and_mechanism": "the As adatom takes a top Ge atom's place, and pushes it out onto the surface"}, "outcome": "Three saddles were found on the path.", "values": [{"quantity": "barrier", "definition": "The energy of saddle 1 less that of the surface before the step. It's the path's largest rise from a minimum to a later saddle.", "eV": {"r²SCAN+rVV10": 0.97, "HSE06-D3(BJ)": 0.89, "rev-vdW-DF2": 0.83, "RPBE": 0.89}, "agreement": "The slab's 3 methods with dispersion span 0.14 eV, or 14% of r²SCAN+rVV10's value.", "zero_point_term_to_add_eV": {"r²SCAN+rVV10": -0.01}}, {"quantity": "reverse barrier", "definition": "The energy of saddle 1 less that of the path's end. It's the largest such rise on the way back from the path's end.", "eV": {"r²SCAN+rVV10": 1.0, "HSE06-D3(BJ)": 0.93, "rev-vdW-DF2": 0.9, "RPBE": 0.98}, "agreement": "The slab's 3 methods with dispersion span 0.10 eV, or 10% of r²SCAN+rVV10's value.", "zero_point_term_to_add_eV": {"r²SCAN+rVV10": -0.01}}, {"quantity": "reaction energy", "definition": "The energy of the path's end less that of the surface before the step. It's negative where the step releases energy. The product is the minimum in which this path ends, and may not be the lowest.", "eV": {"r²SCAN+rVV10": -0.03, "HSE06-D3(BJ)": -0.05, "rev-vdW-DF2": -0.07, "RPBE": -0.09}, "agreement": "The slab's 3 methods with dispersion agree on the sign, and span 0.04 eV.", "zero_point_term_to_add_eV": {"r²SCAN+rVV10": 0.0}}, {"quantity": "reaction energy to the lowest product found", "definition": "The same equation's energy, to the lowest product found, which DFT relaxed from a form that this or a like step had reached. This case's series take this value. In it Ge16 is bonded to Ge15, Ge11 and Ge27; As145 is bonded to Ge28, Ge32 and Ge15.", "eV": {"r²SCAN+rVV10": -0.29, "HSE06-D3(BJ)": -0.28, "rev-vdW-DF2": -0.35, "RPBE": -0.36}, "agreement": "The slab's 3 methods with dispersion agree on the sign, and span 0.07 eV, or 24% of r²SCAN+rVV10's value. RPBE, without dispersion, has the same sign as r²SCAN+rVV10."}], "rate_constants": {"about": "log₁₀ of rates in s⁻¹ over one saddle at one site, by harmonic transition-state theory. Each takes its method's energies, and r²SCAN+rVV10's quantum vibrations of the atoms that the zero-point terms cover, with those under 50 cm⁻¹ raised to that. The spread is that of the methods with dispersion. It isn't the whole error, since tunnelling, other paths, anharmonic motion and the other atoms' entropy are left out. None is given where a barrier is too low for the theory, or from a molecule that the method binds by under 3kT. They haven't been checked against measurements, and aren't rates of growth or etching.", "tables": [{"of": "From the surface before the step over saddle 1.", "rates": [{"celsius": 300, "log10_per_second": {"r²SCAN+rVV10": 3.9, "HSE06-D3(BJ)": 4.7, "rev-vdW-DF2": 5.2, "RPBE": 4.7}, "spread_in_decades": 1.3}, {"celsius": 400, "log10_per_second": {"r²SCAN+rVV10": 5.2, "HSE06-D3(BJ)": 5.8, "rev-vdW-DF2": 6.3, "RPBE": 5.8}, "spread_in_decades": 1.1}, {"celsius": 500, "log10_per_second": {"r²SCAN+rVV10": 6.2, "HSE06-D3(BJ)": 6.7, "rev-vdW-DF2": 7.1, "RPBE": 6.7}, "spread_in_decades": 0.9}]}, {"of": "Backwards from the path's end over saddle 1. ", "rates": [{"celsius": 300, "log10_per_second": {"r²SCAN+rVV10": 3.9, "HSE06-D3(BJ)": 4.5, "rev-vdW-DF2": 4.8, "RPBE": 4.1}, "spread_in_decades": 0.9}, {"celsius": 400, "log10_per_second": {"r²SCAN+rVV10": 5.2, "HSE06-D3(BJ)": 5.7, "rev-vdW-DF2": 5.9, "RPBE": 5.3}, "spread_in_decades": 0.7}, {"celsius": 500, "log10_per_second": {"r²SCAN+rVV10": 6.2, "HSE06-D3(BJ)": 6.6, "rev-vdW-DF2": 6.8, "RPBE": 6.3}, "spread_in_decades": 0.6}]}]}, "notes": ["HSE06-D3(BJ)'s values are less sure, since the program warned of saddle 3 (gap may close)."], "states": {"about": "All of these are r²SCAN+rVV10's, unless a key names another method. An atom's number is its place in the cell, and a bonded neighbour is any atom within about 1.3 times the sum of the covalent radii, which at a saddle can be a mere contact. Energies count from the surface before the step, with any arriving gas far away. An imaginary wavenumber is from DFT's curvature along a direction that the optimiser's model gave, so its size is a lower limit. Bader's charges are left out where their basins were doubtful, and on a slab with covalent bonds between like atoms, where their signs can mislead. Löwdin's are on another scale, and are too positive by the electrons that their orbitals miss, as their mean shows. Atoms' moments are Hirshfeld's. A slab's gap and edges are those of the whole thin slab at its k-points, surface states and underside included, so they aren't the material's own. Those points omit Γ, so they can overstate even the slab's gap, and serve only to compare states. The dipole is the whole cell's, and is positive where its positive end is on top.", "in_order": [{"state": "the surface before the step", "is": "a minimum", "energy_eV": 0.0, "bonded_neighbours_Å": {"Ge11": "As145 2.45, Ge12 2.49, Ge23 2.51, Ge27 2.56", "As145": "Ge11 2.45, Ge27 2.49, Ge15 2.49"}, "loewdin_charges_e": {"Ge11": 0.11, "As145": -0.01, "mean of all atoms": 0.03}, "moments_muB": {"cell": 1.0, "Ge12": 0.5}, "gap_eV": {"r²SCAN+rVV10": 0.57, "HSE06-D3(BJ)": 0.89}, "band_edges_from_the_vacuum_eV": {"r²SCAN+rVV10": {"highest_filled": -4.99, "lowest_empty": -4.42}, "HSE06-D3(BJ)": {"highest_filled": -5.07, "lowest_empty": -4.18}}, "dipole_e_Å": -0.14}, {"state": "the path's start", "is": "a minimum", "energy_eV": 0.0}, {"state": "saddle 1", "is": "a saddle", "energy_eV": 0.97, "imaginary_wavenumber_per_cm": 49, "bonded_neighbours_Å": {"Ge11": "As145 2.42, Ge12 2.48, Ge23 2.63", "As145": "Ge27 2.39, Ge11 2.42"}, "loewdin_charges_e": {"Ge11": 0.0, "As145": -0.08, "mean of all atoms": 0.03}, "moments_muB": {"cell": 1.0, "As145": 0.48}, "gap_eV": {"r²SCAN+rVV10": 0.44, "HSE06-D3(BJ)": 0.75}, "dipole_e_Å": -0.16, "other_bonds_since_the_reactants": "Ge11–Ge27 and Ge15–As145 parted"}, {"state": "intermediate 1", "is": "a minimum", "energy_eV": 0.49, "other_bonds_since_the_reactants": "Ge23–As145 formed, and Ge11–Ge23, Ge11–Ge27 and Ge15–As145 parted"}, {"state": "saddle 2", "is": "a saddle", "energy_eV": 0.59, "imaginary_wavenumber_per_cm": 39, "bonded_neighbours_Å": {"Ge11": "Ge12 2.41, As145 2.54", "As145": "Ge23 2.44, Ge27 2.47, Ge11 2.54"}, "loewdin_charges_e": {"Ge11": 0.02, "As145": -0.03, "mean of all atoms": 0.03}, "moments_muB": {"cell": -1.0, "Ge11": -0.4}, "gap_eV": {"r²SCAN+rVV10": 0.17, "HSE06-D3(BJ)": 0.4}, "dipole_e_Å": -0.12, "other_bonds_since_the_reactants": "Ge23–As145 formed, and Ge11–Ge23, Ge11–Ge27 and Ge15–As145 parted"}, {"state": "intermediate 2", "is": "a minimum", "energy_eV": 0.41, "other_bonds_since_the_reactants": "Ge12–As145 and Ge23–As145 formed, and Ge11–Ge23, Ge11–Ge27 and Ge15–As145 parted"}, {"state": "saddle 3", "is": "a saddle", "energy_eV": 0.46, "imaginary_wavenumber_per_cm": 30, "bonded_neighbours_Å": {"Ge11": "Ge12 2.46, As145 2.55", "As145": "Ge23 2.43, Ge27 2.52, Ge11 2.55, Ge12 2.61"}, "loewdin_charges_e": {"Ge11": 0.1, "As145": -0.02, "mean of all atoms": 0.03}, "moments_muB": {"cell": 1.0, "Ge11": 0.37, "Ge15": 0.12}, "gap_eV": {"r²SCAN+rVV10": 0.25, "HSE06-D3(BJ)": 0.45}, "dipole_e_Å": -0.08, "other_bonds_since_the_reactants": "Ge12–As145 and Ge23–As145 formed, and Ge11–Ge23, Ge11–Ge27 and Ge15–As145 parted"}, {"state": "the path's end", "is": "a minimum", "energy_eV": -0.03, "bonded_neighbours_Å": {"Ge11": "Ge8 2.41, Ge7 2.42", "As145": "Ge27 2.47, Ge23 2.48, Ge12 2.54"}, "loewdin_charges_e": {"Ge11": 0.13, "As145": -0.06, "mean of all atoms": 0.03}, "moments_muB": {"cell": 1.0, "Ge12": 0.44}, "gap_eV": {"r²SCAN+rVV10": 0.41, "HSE06-D3(BJ)": 0.72}, "dipole_e_Å": -0.1, "other_bonds_since_the_reactants": "Ge7–Ge11, Ge8–Ge11, Ge12–As145 and Ge23–As145 formed, and Ge11–Ge12, Ge11–Ge23, Ge11–Ge27, Ge11–As145 and Ge15–As145 parted"}]}, "structures": {"about": "Positions in Å of the reacting groups and the atoms that hold them, with the vacuum along +z. The slab is periodic in its plane, so two bonded atoms may be printed a cell apart. The minima and saddles are r²SCAN+rVV10's.", "the path's start": "Ge7 9.04 3.95 14.97; Ge8 11.43 4.00 15.74; Ge11 8.97 8.16 15.24; Ge12 11.46 8.02 15.27; Ge15 9.04 11.88 15.23; Ge23 8.05 6.07 14.20; Ge27 8.04 10.02 13.76; As145 7.71 10.02 16.23", "saddle 1": "Ge7 9.06 3.92 14.85; Ge8 11.42 4.02 15.73; Ge11 9.21 7.17 16.27; Ge12 11.16 7.96 14.97; Ge15 8.98 12.12 14.92; Ge23 8.16 6.05 14.14; Ge27 7.98 10.08 14.03; As145 7.29 8.55 15.74", "saddle 2": "Ge7 9.03 4.06 15.01; Ge8 11.43 4.09 15.78; Ge11 9.92 7.05 16.95; Ge12 11.39 7.98 15.28; Ge15 9.02 12.02 14.97; Ge23 8.04 6.09 14.00; Ge27 8.09 9.93 14.06; As145 8.01 7.97 15.55", "saddle 3": "Ge7 9.04 4.00 14.98; Ge8 11.43 4.11 15.76; Ge11 10.14 6.90 17.18; Ge12 11.31 7.96 15.29; Ge15 9.07 12.06 15.00; Ge23 8.10 6.01 13.94; Ge27 8.12 10.01 14.07; As145 8.70 7.91 15.34", "the path's end": "Ge7 8.57 4.04 15.43; Ge8 11.50 4.01 15.40; Ge11 10.08 5.21 16.93; Ge12 11.15 7.94 15.37; Ge15 9.02 12.00 14.94; Ge23 8.10 6.05 14.05; Ge27 8.09 9.90 14.05; As145 8.61 7.99 15.52"}, "run_times": ["relaxations with the learned potential PET-MAD and D3(BJ), 5 runs (145 atoms): 61 to 234 s each on 8 vCPUs (AMD EPYC).", "a run of our DFT code that needed more memory, 13 runs (145 atoms): 327 to 1,668 s each on 16 vCPUs (AMD EPYC, AMD EPYC 9755, Intel Xeon).", "r²SCAN+rVV10 relaxation in our DFT code, with the learned potential PET-MAD choosing the steps, 7 runs (145 atoms): 268 to 1,407 s each on 32 vCPUs (AMD EPYC, AMD EPYC 9755).", "r²SCAN+rVV10 single point in our DFT code, with a search for lower electronic states, 14 runs (145 atoms): 256 to 817 s each on 16 vCPUs (AMD EPYC, AMD EPYC 9755, Intel Xeon 6975P-C).", "search for the step's paths with the learned potential PET-MAD and D3(BJ) (145 atoms): 5,139 s on 16 vCPUs (AMD EPYC).", "r²SCAN+rVV10 search for saddles and their ends in our DFT code, with the learned potential PET-MAD choosing the steps (145 atoms): 17,139 s on 32 vCPUs (Intel Xeon).", "rev-vdW-DF2 single point in our DFT code, with a search for lower electronic states, 2 runs (145 atoms): 283 to 572 s each on 16 vCPUs (AMD EPYC, AMD EPYC 9755).", "RPBE single point in our DFT code, with a search for lower electronic states, 2 runs (145 atoms): 274 to 483 s each on 16 vCPUs (AMD EPYC, AMD EPYC 9755).", "HSE06-D3(BJ) single point in our DFT code, with a search for lower electronic states (145 atoms): 35 s on one H100.", "HSE06-D3(BJ) single point in our DFT code, with a search for lower electronic states (145 atoms): 37 s on one H200.", "rev-vdW-DF2 single points on 4 structures in our DFT code, with a search for lower electronic states (145 atoms): 1,323 s on 16 vCPUs (AMD EPYC).", "RPBE single points on 4 structures in our DFT code, with a search for lower electronic states (145 atoms): 986 s on 16 vCPUs (AMD EPYC).", "HSE06-D3(BJ) single points on 4 structures in our DFT code, with a search for lower electronic states (145 atoms): 144 s on one H200.", "r²SCAN+rVV10 force constants by finite differences in our DFT code, 5 runs (145 atoms): 1,349 to 1,789 s each on 32 vCPUs (AMD EPYC, Intel Xeon)."]}